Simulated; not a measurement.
{"formula": "CaAgSn3", "space_group": "Cmmm", "property": "Bader charges", "method": {"name": "r²SCAN, with Bader's analysis of the density", "program": "our DFT code", "known_error": "In our tests on over 100 crystals, our DFT code's and VASP's mean charges of an element differed by 0.01 e in the median, and by about 0.3 e at most, in perchlorates, where our DFT code's match a calculation with all the electrons."}, "notes": ["Sites are numbered by element in the order of the structure's list, and are given only where an element's atoms differ by 0.05 e or more.", "A Bader charge is not an oxidation state: in a salt it's usually smaller, and in an alloy it also counts how the atoms share the space.", "Our own script averages the atoms' charges, and gives any maximum of the density on a bond between two like atoms of a non-metal or metalloid to those atoms.", "Electrons between the atoms, as in an electride, count as an atom's unless the density has a maximum there.", "The values leave out spin–orbit coupling.", "The remaining notes are on the crystal's structure and ground state.", "r²SCAN puts grey tin, the reference for Sn, about 0.1 eV per atom too far below white tin, the metal (against the real difference in Mehl et al., arXiv:2010.07168). So a metal's formation energy can be about 0.1 eV too high for each Sn atom, as our fit to measured intermetallics also finds, with a wide scatter. That changes its energy above the hull only where elemental Sn is a competing phase."], "structure": {"cell": {"a": 4.631, "b": 25.432, "c": 4.612}, "sites": [["Ca", "4i", 0, 0.1695, 0], ["Ag", "4j", 0, 0.3839, 0.5], ["Sn", "4i", 0, 0.4439, 0], ["Sn", "4j", 0, 0.0565, 0.5], ["Sn", "4j", 0, 0.2807, 0.5]], "relaxed_in": "r²SCAN", "starting_structure": "a calculated one from the Alexandria database"}, "values": {"mean_charges_e": {"Ca": 1.43, "Ag": -0.63, "Sn": -0.27}, "charges_of_unlike_sites_e": {"Sn1": -0.04, "Sn2": -0.05, "Sn3": -0.71}, "mean_basin_volumes_Å3": {"Ca": 16.6, "Ag": 24.9, "Sn": 31.5}}, "ground_state": {"method": "r²SCAN", "program": "our DFT code", "energy_above_hull_meV_per_atom": 101, "magnetic_order": "none"}, "run_times": {"this_property": ["Our DFT code, r²SCAN single point with Bader charges (10 atoms, 432 k-points): 20 s on 16 vCPUs (Intel Xeon)."]}}